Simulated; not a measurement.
{"formula": "Sr2La2Cu3FeO10", "space_group": "Pbam", "property": "orbital make-up of the electronic states", "method": {"name": "r²SCAN+U (U = 3 eV on Cu and 2.5 eV on Fe), with Löwdin's projections of the states", "program": "our DFT code", "known_error": "In our tests on eleven compounds of Cr to Ni, VASP's U, which acts on other orbitals than our DFT code's, gave the d states 1 to 9 points more of the valence edge, in one made the lowest empty state another band's, and moved the d states' centre up by up to 0.4 eV and the anion's p down by up to 0.6 in the five where those were compared, while another choice of orbitals often changes a share by 10 to 60% of itself."}, "notes": ["Our DFT code projects the states on free atoms' orbitals, made orthogonal by Löwdin's method, and our own script averages over energy, so counts and shares are approximate.", "A shell's centre is the mean energy of the middle 80% of its filled states, over all its element's atoms, and its marks are the means around their 10% and 90% points. Its count includes its share of the bonds, so a formally empty shell has one too.", "What a shell has below the lowest energy that is counted, as in the 2s bands of N, O and F, is left out, so its count can be short.", "Energies are from the Fermi level, and states are counted down to −12 eV. A shell may have gaps between its marks, so its centre is a mean and needn't be a level. Weight in a distant band can pull a mark far out, and the centre too.", "The U lowers the filled states of the shell that it acts on and raises the empty ones, so these figures depend on its size.", "Densities of states are of both spins, and are converged to about 5%, except beside narrow peaks and in dips. Those at the Fermi level are averaged over about 0.1 eV, so beside a steep edge they take in its tail.", "The rest of the states lies in shells that aren't named, such as most elements' outer s, or in no orbital, as between the atoms. Most metals' empty p shells aren't projected on, so their neighbours' counts and shares take in part of that weight.", "The empty d shell of Sr is projected on for the shares, and not for the counts.", "The d shells of Sr and La are wide enough to take in part of the neighbours' states, so their weight in the filled states and at the Fermi level can be too high.", "The f shell of La is empty in the free atom, so its count is mixed in from other states, and its weight in the filled states and at the Fermi level depends much on the projection.", "The remaining notes are on the crystal's structure and ground state.", "r²SCAN+U can choose the wrong magnetic order, or give one to a crystal that really has none."], "caution": "The crystal's structure or ground state is in some doubt; see the notes after the results.", "structure": {"cell": {"a": 10.768, "b": 10.767, "c": 3.897}, "sites": [["Sr", "4g", 0.0252, 0.2537, 0], ["La", "4g", 0.2421, 0.5296, 0], ["Cu", "2b", 0, 0, 0.5], ["Cu", "4h", 0.2239, 0.7776, 0.5], ["Fe", "2d", 0, 0.5, 0.5], ["O", "2a", 0, 0, 0], ["O", "2c", 0, 0.5, 0], ["O", "4g", 0.2226, 0.7816, 0], ["O", "4h", 0.1026, 0.6523, 0.5], ["O", "4h", 0.1284, 0.1136, 0.5], ["O", "4h", 0.1603, 0.4076, 0.5]], "relaxed_in": "r²SCAN+U (U = 3 eV on Cu and 2.5 eV on Fe)", "starting_structure": "a calculated one from the Materials Project"}, "values": {"filled_shells": {"La 5d": {"electrons_per_atom": 1.2, "centre_eV": -3.05, "lower_mark_eV": -5.3, "upper_mark_eV": -1.4}, "La 4f": {"electrons_per_atom": 0.2, "centre_eV": -2.02, "lower_mark_eV": -4.6, "upper_mark_eV": -0.9}, "Cu 3d": {"electrons_per_atom": 9.2, "centre_eV": -3.78, "lower_mark_eV": -5.3, "upper_mark_eV": -1.4}, "Fe 3d": {"electrons_per_atom": 5.7, "centre_eV": -5.58, "lower_mark_eV": -7.0, "upper_mark_eV": -1.5}, "O 2p": {"electrons_per_atom": 5.1, "centre_eV": -2.63, "lower_mark_eV": -5.4, "upper_mark_eV": -0.9}}, "states_at_the_fermi_level_per_eV_per_atom": 0.15, "mean_states_per_eV_per_atom_in_ranges_from_the_fermi_level": {"−1.5 to 0 eV": 0.71, "−0.3 to 0 eV": 0.24, "0 to 0.3 eV": 0.11, "0 to 1.5 eV": 0.053}, "shares_at_the_fermi_level_percent": {"O 2p": 60, "Cu 3d": 27, "Fe 3d": 5, "La 5d": 1, "the rest": 7}, "states_at_the_fermi_level_per_eV_per_atom_of_its_element": {"Sr 4d": 0.006, "La 5d": 0.007, "La 4f": 0.004, "Cu 3d": 0.24, "Fe 3d": 0.14, "O 2p": 0.16}}, "ground_state": {"method": "r²SCAN+U", "program": "our DFT code", "energy_above_hull_meV_per_atom": 5, "magnetic_order": "antiferromagnetic"}, "notes_on_the_results": {"notes": ["Within 1.5 eV of the Fermi level the density of states, per eV and atom and averaged over about 0.1 eV, is highest (1.38) at −1.30 eV. It stays above half of that from −2.68 to −0.78 eV, which reaches beyond those 1.5 eV. Unaveraged, it is under 0.002, as in a gap or a very light band, from about +0.80 to +1.10 eV.", "The remaining notes are on the crystal's structure and ground state.", "The electrons with a U may settle in several states, and this is the lowest that a search found in this cell.", "The crystal comes out as a metal with its U, which suits insulators: a U favours moments, and an order of charges or orbitals that would open a gap can be missed."]}, "run_times": {"this_property": ["Our DFT code, r²SCAN+U single point with density of states, 2 runs (72 atoms, 80 k-points, 324-point k-mesh for the density of states, spin-polarised): 8.1 to 9.1 min each on 32 vCPUs (AMD EPYC).", "Of these, the runs added for the analysis of the shells (methods run: r²SCAN+U) used 4.3 vCPU-hours.", "Of these, the runs added for the analysis of the Fermi level (methods run: r²SCAN+U) used 4.9 vCPU-hours.", "A calculation may also rest on runs that weren't added for it."]}}